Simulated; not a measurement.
{"step": "Zn(C2H5)2F* + RuF4* → Ru(C2H5)F4* + Zn(C2H5)F*", "face": "Ru(0001)", "about": "Part of a network of reactions for the thermal atomic layer deposition of Ru on itself. The slab was cut from the crystal at rev-vdW-DF2's lattice (a = 2.711, c = 4.276 Å), and is 6.4 Å thick, with its lowest 50% of atoms held. In rev-vdW-DF2's tests of this slab with Cl, CO and an adatom, a finer k-mesh than the energies' moved an energy of adsorption by up to 0.01 eV (0.5%), a wider cell (where the site was the same) by 0.01 eV (0.6%), and more held layers by 0.07 eV (3.3%), where the percentages are of those energies' mean size.", "method": "Plane-wave PAW DFT in our DFT code. rev-vdW-DF2 made the structures and vibrations, from starts that learned potentials proposed, and r²SCAN+rVV10, optB88-vdW and RPBE are single points on those structures. optB88-vdW is close kin to rev-vdW-DF2, so their agreement shows little, and RPBE has no dispersion, so it binds large fragments too weakly. A star marks what is adsorbed. Each fragment is alone in its cell on a clean face, where a film that grows is crowded and rough. Energies are electronic, with no zero-point energy unless they say so. The slab is Ru100, with its lowest 50 atoms held, in a cell of 1.59 nm² by 25 Å, with a dipole correction. Its k-mesh is 2×2 shifted for structures and 3×3 shifted for energies, which are extrapolated from a Gaussian smearing of 0.2 eV. Each energy had a search for lower electronic states. rev-vdW-DF2's also tested for a magnet, and the other methods have spin only where it found one. Wavenumbers are with the slab held still, so by the reduced mass the stretch of a bond to one of its atoms is too low, by up to about half where that atom is much the lighter. Reactants and products are each at their lowest found, and apart, from runs that aren't among those timed here. Atoms count as bonded within 1.22 times the sum of their covalent radii plus 0.1 Å, and hollows of different stacking aren't told apart.", "search": "The learned potential PET-MAD began 36 scans and 80 guesses with the bonds half made, and refined the lowest, which it also tried at 24 other places. Another learned potential climbed from 32 copies of the lowest tops. DFT tried 2 of the lowest paths, and a lower one may exist. Moves between sites and conformers are taken to be faster than the step. One calculator jumped between all these structures, which is the likely cause of any warning on its trajectory's energy.", "known_errors": ["Against 15 barriers of small molecules on Ru, Rh, Ir and NiAl, derived from measurements (three are those of functionals that match molecular beams, one of them RPBE), the mean absolute error was 0.41 eV (46% of the mean size) in rev-vdW-DF2, 0.50 (55%) in r²SCAN+rVV10, 0.35 (39%) in optB88-vdW and 0.16 (18%) in RPBE. On average rev-vdW-DF2 put the 7 from the gas 0.56 eV (77%) too low, the 5 splittings on the surface 0.29 eV (31%) too low and the 3 recombinations 0.28 eV (22%) too high. In rev-vdW-DF2, 29 differences between them of over 0.2 eV (0.87 on average) were 58% off, and 86% had the right sign. So rev-vdW-DF2 missed our pass mark (0.2 eV and 25%, with differences under 50% off and 85% right in sign). RPBE met it. Trends between faces are barely tested. No measured case had a halogen, a precursor or a large ligand, or was on Mo or a silicide.", "In all 26 whole reactions that were checked against tabulated enthalpies (of metal halides, carbonyls and RuO₄), all four methods put the way from the gaseous precursor to the film too far uphill, by a mean 1.6 to 1.9 eV a molecule (47% to 57% of the mean size). Their spread doesn't show this error, and how it's shared among the steps is unknown.", "A random 162 steps were searched again on PET-MAD alone, about three times as hard and from another seed. In rev-vdW-DF2 its top was over 0.1 eV lower (about 14% of a typical barrier) in 24, and that much higher in 11. Only 10 of the lower ones were converged saddles that lead to the products, and those were at most 0.5 eV lower.", "As a test of the program alone, VASP made r²SCAN+rVV10 single points on the same structures for 1099 steps of smaller fragments without spin. Its barriers differed from our DFT code's by a mean 0.004 eV (0.6% of their mean size), and by at most 0.03."], "outcome": "On the lowest proposed path DFT couldn't converge this step's saddle, so the barrier is only an estimate, which may be too high or too low. The top is no stationary point: DFT relaxed it with its reacting coordinates held where PET-MAD's path was highest, and with springs on any other bond within the adsorbate that was about to part. ", "reaction_energy_eV": {"rev-vdW-DF2": -0.44, "r²SCAN+rVV10": -0.15, "optB88-vdW": -0.42, "RPBE": -0.91, "range": "0.76 eV, 158% of their mean size (0.29 eV without RPBE)", "signs": "agree"}, "in_rev-vdW-DF2": {"apart": {"Zn(C2H5)2F*": "Zn to 3 Ru; C to 1 Ru (×2); F to 1 Ru", "RuF4*": "Ru to 1 Ru; F to 1 Ru (×4)", "Ru(C2H5)F4*": "Ru to 3 Ru; C to 1 Ru; H to 1 Ru; F to 1 Ru (×3)", "Zn(C2H5)F*": "Zn to 3 Ru; F to 1 Ru"}, "at_the_top": {"bonds_to_the_slab_Å": {"Zn1–Ru(s)": [2.65, 2.67, 2.95], "H10–Ru(s)": [1.89], "F16–Ru(s)": [2.1], "Ru17–Ru(s)": [2.53, 2.67, 2.77], "F18–Ru(s)": [2.12], "F19–Ru(s)": [2.07], "F20–Ru(s)": [2.17]}, "own_bonds_Å": {"Zn1–C2": 1.99, "C2–C5": 1.52, "C9–H10": 1.16, "C9–C12": 1.5, "Zn1–F16": 2.02, "C9–Ru17": 2.31, "H10–Ru17": 1.94, "Ru17–F18": 2.02, "Ru17–F19": 2.09, "Ru17–F20": 2.11, "Ru17–F21": 1.92}, "bader_charge_e": -1.5, "bader_charges_e": {"Zn1": 0.74, "C2": -0.24, "C5": 0.03, "C9": -0.32, "C12": 0.03, "F16": -0.69, "Ru17": 1.19, "F18": -0.61, "F19": -0.6, "F20": -0.63, "F21": -0.57}, "work_function_eV": {"clean": 5.29, "with_it": 5.54}, "d_band_centre_of_the_bonded_atoms_when_clean_eV": -1.46, "largest_move_of_a_slab_atom_Å": 0.11, "wavenumbers_cm-1": "180i 47 51 61 70 80 87 97 100 109 125 131 151 173 179 184 201 204 218 227 242 260 277 295 304 318 347 354 357 419 451 476 558 598 661 798 863 922 940 973 991 1050 1059 1074 1182 1223 1341 1352 1356 1379 1397 1416 1426 2181 2694 2727 2930 2941 2951 2993 2995 3012 3063", "structure_Å": "Zn1 0.00 0.00 2.25; C2 0.99 -1.21 3.49; H3 2.05 -1.19 3.20; H4 0.89 -0.76 4.49; C5 0.41 -2.62 3.43; H6 -0.60 -2.68 3.86; H7 1.05 -3.35 3.96; H8 0.34 -3.00 2.38; C9 -2.45 -0.37 2.45; H10 -2.78 -0.71 1.39; H11 -2.00 -1.11 3.12; C12 -2.85 0.97 3.00; H13 -2.01 1.53 3.43; H14 -3.62 0.83 3.78; H15 -3.31 1.62 2.22; F16 -0.09 2.02 2.13; Ru17 -4.31 -1.68 2.08; F18 -2.83 -3.07 2.18; F19 -5.79 -3.15 2.09; F20 -6.04 -0.48 2.05; F21 -4.43 -1.50 3.99; Ru(s) -1.47 -0.41 0.06; Ru(s) 1.30 -0.48 0.00; Ru(s) -0.10 1.95 0.04; Ru(s) -2.78 -2.84 0.07; Ru(s) -4.20 -0.35 -0.07; Ru(s) -5.61 -2.83 0.05; Ru(s) -6.88 -0.42 0.05"}}, "notes": ["Whatever has over nine atoms other than H is in a wider cell than the rest. Each energy is taken against its own cell's clean slab."], "run_times": ["a search for a fragment's poses with the learned potential PET-MAD (116 atoms): 1,955 s on 16 vCPUs (Intel Xeon).", "a search for a step's saddles with the learned potential PET-MAD (121 atoms): 8,712 s on 16 vCPUs (Intel Xeon).", "rev-vdW-DF2 search for a saddle and its ends in our DFT code, with the learned potential PET-MAD choosing the steps, 2 runs (121 atoms): 2,563 to 3,639 s each on 16 vCPUs (AMD EPYC).", "rev-vdW-DF2 relaxation of a slab in our DFT code (100 atoms): 82 s on 16 vCPUs (AMD EPYC).", "rev-vdW-DF2 single point on a slab in our DFT code, with a search for lower electronic states, 3 runs (100 to 121 atoms): 47 to 943 s each on 16 vCPUs (AMD EPYC).", "r²SCAN+rVV10 single point on a slab in our DFT code, with a search for lower electronic states, 2 runs (100 to 121 atoms): 266 to 450 s each on 16 vCPUs (AMD EPYC).", "optB88-vdW single point on a slab in our DFT code, with a search for lower electronic states, 2 runs (100 to 121 atoms): 78 to 251 s each on 16 vCPUs (AMD EPYC, Intel Xeon).", "RPBE single point on a slab in our DFT code, with a search for lower electronic states, 2 runs (100 to 121 atoms): 54 to 251 s each on 16 vCPUs (AMD EPYC, Intel Xeon).", "searches for saddles and their ends with a learned potential, and not DFT (121 atoms): 41 s on one shared H100.", "rev-vdW-DF2 force constants of an adsorbate by finite differences in our DFT code, 4 runs (121 atoms): 1,072 to 2,210 s each on 16 vCPUs (AMD EPYC)."]}